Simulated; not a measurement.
{"formula": "NaGaCl2F2", "space_group": "Cmcm", "property": "relaxed structure and formation energy", "method": {"name": "r²SCAN", "program": "dft", "known_error": "On oxides and halides in our tests, it missed measured formation enthalpies by 0.07 eV per atom and volumes by 1% on average. Its competing phases and elements may have used any of our builds. Put on one zero, their energies agreed within 0.13 meV per atom in nine of ten, but about one magnetic run in fifty ended in another state."}, "notes": ["A learned potential took the relaxation's first steps, and DFT finished it. No distortion of lower symmetry was looked for, except any that an order of spins or orbitals brings, so the crystal may be unstable against one.", "The hull is built from a list of measured and predicted phases of these elements, in the same method. Most of those were relaxed by a learned potential and then loosely by DFT, which in a few left the potential's cell as it was.", "The formation energy is relative to bcc Na, α-Ga, Cl₂ molecules and F₂ molecules.", "Our list of phases has no other structure of this formula, so none was compared.", "The gap of a halide in r²SCAN is typically 25 to 35% too narrow, by our tests."], "structure": {"cell": {"a": 9.17, "b": 7.198, "c": 7.177}, "sites": [["Na", "4c", 0, 0.1098, 0.25], ["Ga", "4c", 0, 0.6504, 0.25], ["Cl", "8g", 0.1904, 0.4739, 0.25], ["F", "8f", 0, 0.1845, 0.5623]], "relaxed_in": "r²SCAN", "before_relaxation": {"source": "a calculated one, made by putting other elements into a structure from the Materials Project or the Crystallography Open Database and relaxing it with the learned potential PET-OMat", "space_group": "Cmcm", "cell": {"a": 9.458, "b": 7.555, "c": 7.306}, "sites": [["Na", "4c", 0, 0.1099, 0.25], ["Ga", "4c", 0, 0.6599, 0.25], ["Cl", "8g", 0.1878, 0.4945, 0.25], ["F", "8f", 0, 0.1793, 0.5623]]}}, "values": {"formation_energy_eV_per_atom": -2.268, "energy_above_hull_meV_per_atom": 41, "cohesive_energy_eV_per_atom": 3.65, "band_gap_eV": 4.75, "gap_is_direct": true, "least_direct_gap_eV": 4.75, "density_g_per_cm3": 2.83, "volume_Å3_per_atom": 19.74, "magnetic_order": "none", "dimensions_of_bonding": 3, "is_polar": false, "nearest_neighbours_Å": {"Ga–F": 1.8, "Ga–Cl": 2.16, "Na–F": 2.31}, "neighbours": {"Na": "4 F (2 at 2.31 and 2 at 2.51 Å) and 4 Cl (2 at 3.00 and 2 at 3.15 Å) [NaF₄Cl₄ triangular dodecahedron]", "Ga": "2 F at 1.80 Å (97° apart) and 2 Cl at 2.16 Å [GaF₂Cl₂ tetrahedron, angles 97 to 113°]", "Cl": "1 Ga at 2.16 Å and 2 Na at 3.00 and 3.15 Å", "F": "1 Ga at 1.80 Å and 2 Na at 2.31 and 2.51 Å"}, "shortest_distances_of_other_pairs_Å": {"Na–Ga": 3.31, "Na–Na": 3.92}, "lowest_mixture_of_other_formulas": [{"formula": "NaGaCl4", "space_group": "P2_12_12_1", "share_of_atoms": 0.5, "formation_energy_eV_per_atom": -1.638, "structure_is_from": "the Materials Project"}, {"formula": "NaGaF4", "space_group": "Pbcn", "share_of_atoms": 0.5, "formation_energy_eV_per_atom": -2.979, "structure_is_by_analogy": true}], "energy_above_that_mixture_meV_per_atom": 41}, "notes_on_the_results": {"notes": ["Through its 4 Cl and 4 F, Na shares edges with 2 Na and 2 Ga, and corners with 4 Na and 4 Ga. Through its 2 Cl and 2 F, Ga shares edges with 2 Na, and corners with 4 Na.", "No moments survive from a start with parallel spins.", "The band gap is direct, at Γ."]}, "run_times": {"relaxation_and_ground_state": ["The learned potential PET-MAD, first guess at the structure, which DFT may not use (12 atoms): 13 s on 4 vCPUs (AMD EPYC).", "r²SCAN single point, 2 runs (12 atoms): 15 s (48 k-points, spin-polarised) and 15 s (192 k-points) on 4 vCPUs (Intel Xeon).", "r²SCAN relaxation (12 atoms, 48 k-points, 6 steps): 20 s on 4 vCPUs (Intel Xeon).", "r²SCAN single point with band energies, 2 runs (12 atoms, 48 k-points): 8 s (bands at 4 k-points) and 14 s (bands at 66 k-points) on 4 vCPUs (Intel Xeon).", "Together these used 5.7 vCPU-minutes."]}}